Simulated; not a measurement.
{"formula": "Co3CrO8", "space_group": "C2/m", "property": "one free layer's structure and bands, and the energy to peel it off the crystal", "method": {"name": "r²SCAN+U+rVV10 (U = 2.3 eV on Co and 1 eV on Cr), with HSE06 for the gap that is marked so", "program": "dft", "known_error": "Layers with moments or a Hubbard U are all but untested against measurement, and in our tests of r²SCAN+rVV10 on others its exfoliation energies lay within the wide scatter of measurements for three crystals and 35% under the one measurement for a fourth, the gaps of 11 monolayers were on average a fifth narrower than tunnelling spectra give on a substrate (which itself narrows them), and the ionisation energies of three dichalcogenides were within 0.15 eV of the usual values on a substrate, so that with the narrow gaps their affinities came out 0.4 to 0.6 eV too large, while wide-gap BN's ionisation energy was 1.5 eV too small. Those tests were all without HSE06."}, "notes": ["Here k is in the reciprocal vectors of the layer's cell.", "The layer's gap and levels depend on the Hubbard U, and on the program: in our tests on three such layers, two programs' gaps differed by 0.03 to 0.5 eV.", "The layer's values leave out spin–orbit coupling.", "The free layer keeps the order of spins that it has within the crystal, and no other was tried.", "The shortest contact between the crystal's layers is O–O.", "The layer was relaxed with about 14 Å of vacuum between its images, keeping its symmetry, and wasn't tested for distortions or unstable vibrations. Its cell is converged to about 0.3% by its stress, with any steps made between relaxations in fixed cells.", "The space group and the ground state are the bulk crystal's, as are the sizes of the errors in the later notes, though their warnings about the method hold for the layer too.", "The remaining notes are on the crystal's structure and ground state.", "In our tests on oxides, the gap in r²SCAN with a U missed measured ones by 0.5 eV on average, and was about as often too wide as too narrow.", "r²SCAN+U+rVV10 can choose the wrong magnetic order, or give one to a crystal that really has none.", "With a U, an order of the d orbitals can distort a crystal far more than it really does."], "caution": "Some of these results are doubtful; see the notes after them.", "structure": {"free_layer": {"layer_group_in_its_standard_setting": "c2/m11", "cell": {"a": 5.582, "b": 5.661, "gamma": 119.54}, "columns": ["element", "x", "y", "height_Å", "moment_within_its_sphere_μB"], "atoms": [["Co", 0.0, 0.0, 0.0, -1.0], ["Co", 0.0, 0.5, 0.0, 1.1], ["Co", 0.5, 0.5, 0.0, 1.1], ["Cr", 0.5, 0.0, 0.0, 1.66], ["O", 0.3291, 0.6583, -0.949, -0.01], ["O", 0.333, 0.1701, -0.939, -0.05], ["O", 0.8371, 0.1701, -0.939, -0.05], ["O", 0.835, 0.67, -0.938, -0.04], ["O", 0.165, 0.33, 0.938, -0.04], ["O", 0.1629, 0.8299, 0.939, -0.05], ["O", 0.667, 0.8299, 0.939, -0.05], ["O", 0.6708, 0.3417, 0.949, -0.01]], "relaxed_in": "r²SCAN+U+rVV10 (U = 2.3 eV on Co and 1 eV on Cr)"}, "bulk_crystal": {"cell": {"a": 9.405, "b": 5.593, "c": 5.449, "beta": 122.42}, "sites": [["Co", "2a", 0, 0, 0], ["Co", "4f", 0.25, 0.25, 0.5], ["Cr", "2b", 0, 0.5, 0], ["O", "4i", 0.2352, 0, 0.2563], ["O", "4i", 0.2586, 0, 0.7323], ["O", "8j", 0.0153, 0.2477, 0.2436]], "relaxed_in": "r²SCAN+U+rVV10 (U = 2.3 eV on Co and 1 eV on Cr)", "starting_structure": "a calculated one from the Alexandria database"}}, "values": {"exfoliation_energy_meV_per_Å2": 22.5, "exfoliation_energy_meV_per_atom": 52, "layer_band_gap_eV": 0.66, "layer_gap_is_direct": null, "layer_least_direct_gap_within_one_spin_eV": 0.74, "layer_least_direct_gap_at": "k = (0, 0.5)", "layer_band_gap_hse06_eV": 2.13, "layer_ionisation_energy_eV": 8.26, "layer_electron_affinity_eV": 7.61, "layer_magnetic_order": "ferrimagnetic", "layer_net_moment_μB_per_formula_unit": 3.0, "layer_thickness_between_outermost_nuclei_Å": 1.9, "layer_strain_when_freed_percent": -0.2, "layer_spacing_in_the_crystal_Å": 4.39, "shortest_contact_between_layers_Å": 2.96}, "ground_state": {"method": "r²SCAN+U+rVV10", "program": "dft", "energy_above_hull_meV_per_atom": 237, "magnetic_order": "ferrimagnetic", "kind_of_order_is_decided_in_this_method": false}, "notes_on_the_results": {"notes": ["The layer's gap comes out indirect, with its valence top at k = (0, 0.5) and its conduction bottom at Γ, but by under 0.1 eV, too little for the method to settle.", "In HSE06, by the DFT code, at the same positions and without spin–orbit coupling, the layer's gap is 2.13 eV. The crystal's gap in HSE06 is 1.94 eV.", "Its electrons with a Hubbard U keep the orbitals that they fill in the crystal.", "The remaining notes are on the crystal's structure and ground state.", "The crystal's relaxation began in space group R-3m with 12 atoms in the primitive cell, and didn't keep that symmetry.", "Another structure of this formula, one from the Materials Project in space group P6_3mc, lies 46 meV per atom below the crystal.", "The magnetic order is undecided, since the lowest states are too close to rank with confidence.", "The gap depends on the order: in r²SCAN+U+rVV10 and on the same k-points, another state, with opposed spins and no net moment, has a gap that is 0.06 eV wider."]}, "run_times": {"this_property": ["r²SCAN+U+rVV10 single point, 9 runs (12 atoms, spin-polarised): from 15 s to 37 s (both of those: 324 k-points) on 16 vCPUs (AMD EPYC), summing to 3.5 min.", "r²SCAN+U+rVV10 relaxation in a fixed cell, 4 runs (12 atoms, 36 k-points, spin-polarised, cell with vacuum, 4 steps): 23 to 28 s each on 16 vCPUs (AMD EPYC), summing to 1.7 min.", "r²SCAN+U+rVV10 single point with band energies, 2 runs (12 atoms, 36 k-points, spin-polarised, cell with vacuum): 37 s (bands at 37 k-points) and 54 s (bands at 106 k-points) on 16 vCPUs (AMD EPYC).", "HSE06 single point with band energies, 2 runs (12 atoms, spin-polarised): 43 s (60 k-points, bands at 4 k-points) and 68 s (30 k-points, bands at 3 k-points, cell with vacuum) on 16 vCPUs (AMD EPYC).", "Together these used 2.3 vCPU-hours."]}}